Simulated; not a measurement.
{"formula": "Y2Pt3ZnGa4", "space_group": "P-4m2", "property": "Bader charges", "method": {"name": "r²SCAN, with Bader's analysis of the density", "program": "our DFT code", "known_error": "In our tests on over 100 crystals, our DFT code's and VASP's mean charges of an element differed by 0.01 e in the median, and by about 0.3 e at most, in perchlorates, where our DFT code's match a calculation with all the electrons."}, "notes": ["Sites are numbered by element in the order of the structure's list, and are given only where an element's atoms differ by 0.05 e or more.", "A Bader charge is not an oxidation state: in a salt it's usually smaller, and in an alloy it also counts how the atoms share the space.", "Our own script averages the atoms' charges, and gives any maximum of the density on a bond between two like atoms of a non-metal or metalloid to those atoms.", "Electrons between the atoms, as in an electride, count as an atom's unless the density has a maximum there.", "The values leave out spin–orbit coupling."], "values": {"mean_charges_e": {"Y": 1.82, "Pt": -1.59, "Zn": 0.05, "Ga": 0.27}, "charges_of_unlike_sites_e": {"Pt1": -1.35, "Pt2": -1.71, "Ga1": 0.48, "Ga2": 0.46, "Ga3": 0.06}, "mean_basin_volumes_Å3": {"Y": 15.8, "Pt": 25.5, "Zn": 15.2, "Ga": 15.0}}, "structure": {"cell": {"a": 4.138, "c": 10.701}, "sites": [["Y", "2g", 0, 0.5, 0.2528], ["Pt", "1a", 0, 0, 0], ["Pt", "2g", 0, 0.5, 0.6361], ["Zn", "1b", 0.5, 0.5, 0], ["Ga", "1c", 0.5, 0.5, 0.5], ["Ga", "1d", 0, 0, 0.5], ["Ga", "2g", 0, 0.5, 0.8645]], "relaxed_in": "r²SCAN", "starting_structure": "a calculated one from the Alexandria database"}, "ground_state": {"method": "r²SCAN", "program": "our DFT code", "energy_above_hull_meV_per_atom": 24, "magnetic_order": "none"}, "run_times": {"this_property": ["Our DFT code, r²SCAN single point with Bader charges (10 atoms, 486 k-points): 48 s on 4 vCPUs (AMD EPYC)."]}}